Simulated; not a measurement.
{"material": "amorphous SiO₂/largely crystalline HfO₂ with an oxide layer of 50% Dy and 50% La, at 3.6×10¹⁴ cations/cm²", "family": "thinner and thicker dipole layers between amorphous silica and largely crystalline hafnia", "design": {"dopant": "La", "codopant": "Dy", "share": 50, "cations": 4}, "added_cations_1e14_per_cm2": {"Dy": 1.81, "La": 1.81}, "method": "Learned potentials made this structure. NEP89 quenched the two films, and PET-MAD relaxed them, and then, with every mass set to 25 u, melted the middle of the stack at 5000 K, held it at 3200 K for 4.5 ps, cooled it to 1400 K in 9 ps and then to 100 K, and relaxed it. r²SCAN in our DFT code at 500 eV (PAW, Γ point, dipole correction) then relaxed it for up to 12 steps, towards 0.12 eV/Å. Atoms tagged 0 stayed where the potentials put them, and those tagged 2 moved as one body. The undoped stacks' and crystalline oxides' values were calculated beforehand in our DFT code, with the same PAW files. A threshold shift is the vacuum step of a blank, which is the same stack with a layer of HfO₂, less this stack's. The learned potential is poor for open 4f shells, so it melted Y in place of Dy, and only the DFT relaxation tells the two apart. There Dy is trivalent, with its 4f electrons held in the core, so their levels are left out of the gap. The blank's layer has as many cations as this one. What HSE06 adds to the blank is taken from a blank with eight. No cell was tested for whether bonds still join the silica to the hafnia.", "check_against_measurements": "At this dose the method failed its check. With La, Al and Y, mean shifts from the blank were 0.165 V off, where predicting no shift gives 0.166, though the three came out in the measured order. From the stack with no layer, which wasn't the check's zero, they were 0.05 V off. The measured values were interpolated or scaled from other doses, and the other elements and quantities are unchecked at this one. Measured with Dy alone, in other stacks: about −0.25 V from a 1 nm cap, of which an unknown share reached the interface (Van Elshocht et al., Journal of Vacuum Science and Technology B 27, 209, 2009). Measured with La alone, in other stacks: −55 mV for each 10¹⁴/cm² (Suarez-Segovia et al., IEEE Electron Device Letters), and −0.35 V from a cap of unknown dose (Sato et al., VLSI Symposium 2008).", "limits": "There is no silicon channel, gate metal or fixed charge, and the layer was put at the interface by hand. The potentials have no explicit long-range electrostatics. PET-MAD's energies favour large dipoles more than r²SCAN's do, so it probably exaggerates differences between layers. The slab's free faces can set its gap. The melt's height is fixed by an assumed volume for each oxide, which the added thickness mostly repeats.", "note": "This is one small glass. Its step scatters from glass to glass by 0.6 to 1.2 V, depending on the layer, so only the mean of many is a prediction. A state's shares are as our DFT code divides it among the atoms, and another division would give other shares.", "caution": "Some of these results are doubtful; see the notes after them.", "zero_of_the_shifts": "The blank only adds HfO₂ to HfO₂, which should shift nothing, yet its vacuum step lies 0.21 ± 0.05 V from that of the stack with no layer, for an unknown cause. So the zero of these shifts is unsure by about that much, and those from the blank were mostly more negative than the measured ones.", "threshold_shift_of_all_cells_V": {"mean": -0.312, "standard_error": 0.072, "cells": 128, "mean_from_the_stack_with_no_layer": -0.099}, "r2SCAN": {"vacuum_step_hafnia_less_silica_eV": -1.671, "slab_gap_eV": 4.386, "highest_filled_state_shares": {"Si": 0.01, "O": 0.94, "Hf": 0.05, "Dy": 0.0, "La": 0.0}, "lowest_empty_state_shares": {"Si": 0.0, "O": 0.41, "Hf": 0.58, "Dy": 0.0, "La": 0.0}, "threshold_shift_V": -0.153, "largest_force_left_eV_per_angstrom": 0.181, "dopants": {"Dy": {"effective_coordination_number": 5.38, "oxygen_bond_angstrom": 2.288, "share_of_its_oxygens_on_Si": 0.5, "share_of_its_oxygens_on_Hf": 0.5}, "La": {"effective_coordination_number": 6.13, "oxygen_bond_angstrom": 2.445, "share_of_its_oxygens_on_Si": 0.4, "share_of_its_oxygens_on_Hf": 0.73}}, "Si_O_Si_bridges": 42, "oxygens_on_one_Si": 12, "O_O_bonds": 0}, "structure_from_the_learned_potentials": {"cell_angstrom": [10.5, 10.5, 28.0], "elements": "Si O Si O O O O O O Si O O Si O O O Si O O O Si O O O Si O O O O O Si O Si Si Si Si Si Si O O O O O Si Si O O O Si O O Si O Si Si O O Si O Si O O O O Si O O O O O Si O O Hf O O O O O O O O Hf Hf O Hf O O Hf O O O O O O O O O Hf Hf Hf Hf Hf Hf Hf O Hf O O O O O Hf Hf Hf Hf O O O Hf O O O Hf O O O Hf O O O O O Hf Hf O O O O Hf O Hf O O O O O Dy O La Dy O La O", "tags": "0010100110000100011111110000010100001110001101101101011001100100011011102112212211121121212121122212121112211112112122112222112222121221121212211111111111", "positions_angstrom": [[4.132, 8.754, 5.919], [2.688, 8.373, 5.217], [0.802, 0.029, 11.727], [7.721, 10.191, 6.28], [6.94, 0.512, 14.766], [3.812, 10.216, 6.527], [1.936, 1.716, 6.037], [3.845, 2.619, 10.256], [1.906, 8.851, 11.082], [5.612, 3.394, 6.631], [0.353, 2.418, 8.127], [10.269, 0.332, 6.633], [8.254, 7.881, 8.454], [9.43, 2.896, 10.292], [8.756, 3.938, 7.889], [3.432, 5.638, 8.337], [9.342, 2.672, 8.721], [3.983, 10.437, 10.263], [2.223, 6.89, 12.858], [6.428, 2.417, 10.478], [3.584, 8.954, 10.736], [5.208, 4.731, 10.699], [8.146, 1.906, 12.392], [1.641, 6.385, 10.188], [0.407, 1.832, 6.589], [3.043, 1.366, 8.307], [9.001, 9.326, 8.437], [4.945, 4.82, 6.208], [0.233, 7.231, 5.538], [1.655, 0.928, 10.621], [9.237, 6.753, 5.977], [3.671, 7.904, 9.523], [8.638, 3.799, 6.262], [2.546, 6.866, 8.962], [3.883, 5.871, 6.782], [1.753, 7.31, 6.064], [1.411, 7.267, 11.562], [6.582, 2.252, 12.073], [8.24, 8.226, 12.782], [9.83, 2.774, 5.762], [2.514, 5.866, 5.887], [5.71, 3.415, 8.235], [6.359, 3.681, 12.791], [9.968, 4.29, 14.214], [7.04, 8.724, 6.061], [4.177, 4.988, 13.356], [9.919, 9.705, 11.277], [8.46, 1.379, 8.243], [5.247, 3.342, 9.817], [10.49, 1.411, 12.392], [4.424, 7.41, 6.807], [9.127, 8.246, 11.428], [5.634, 8.903, 5.257], [5.419, 4.929, 12.321], [9.557, 2.624, 11.859], [9.16, 6.843, 7.6], [8.917, 5.226, 5.549], [3.086, 1.224, 9.895], [8.283, 7.688, 10.094], [3.354, 1.25, 6.738], [6.888, 8.104, 7.583], [10.323, 7.199, 11.734], [7.098, 3.296, 5.966], [4.581, 2.198, 6.227], [8.854, 0.055, 7.393], [1.426, 10.138, 13.179], [5.004, 2.095, 15.16], [1.863, 7.658, 7.684], [6.222, 6.305, 12.652], [4.46, 8.549, 11.985], [5.409, 0.794, 14.255], [8.114, 7.74, 5.314], [9.153, 1.543, 22.729], [3.866, 3.215, 18.646], [5.56, 1.164, 12.666], [6.344, 1.54, 22.779], [9.154, 5.045, 22.726], [7.9, 8.513, 19.101], [1.414, 3.292, 20.967], [3.909, 8.541, 22.73], [2.524, 1.619, 19.095], [8.31, 5.092, 19.07], [1.409, 6.321, 15.885], [10.448, 10.29, 22.355], [5.021, 1.551, 18.696], [1.338, 1.903, 17.217], [3.904, 1.548, 22.725], [6.514, 8.073, 15.197], [7.781, 1.542, 21.256], [6.355, 5.361, 15.372], [3.945, 6.791, 20.77], [9.373, 2.905, 14.805], [9.16, 8.543, 22.729], [8.216, 10.082, 16.948], [3.059, 8.484, 19.015], [3.901, 5.045, 22.73], [6.343, 5.041, 22.78], [3.939, 3.298, 20.77], [7.531, 6.794, 14.06], [5.198, 6.792, 22.356], [6.883, 8.486, 17.134], [2.533, 5.043, 21.254], [9.25, 3.162, 18.642], [7.01, 5.196, 17.238], [3.814, 6.72, 18.473], [6.664, 3.292, 20.966], [10.451, 6.792, 22.351], [5.37, 9.7, 17.55], [7.972, 1.507, 19.13], [10.406, 1.295, 18.494], [2.703, 0.201, 16.939], [9.19, 3.291, 20.772], [9.497, 7.002, 18.651], [2.189, 10.11, 15.027], [7.781, 5.042, 21.255], [3.802, 10.394, 18.572], [9.193, 10.29, 20.772], [1.094, 5.042, 22.777], [5.339, 4.081, 17.582], [9.25, 10.206, 18.694], [1.094, 1.541, 22.783], [6.35, 8.543, 22.781], [6.667, 10.291, 20.964], [5.193, 3.292, 22.353], [3.295, 6.104, 16.482], [8.261, 6.878, 17.022], [6.669, 6.793, 20.969], [5.201, 10.29, 22.354], [1.417, 10.292, 20.967], [3.944, 10.289, 20.773], [10.492, 8.709, 18.678], [9.194, 6.793, 20.769], [2.943, 3.113, 16.863], [2.536, 8.543, 21.256], [2.53, 1.542, 21.256], [0.51, 6.339, 17.555], [0.33, 3.583, 17.605], [1.42, 6.794, 20.961], [0.617, 0.838, 15.587], [10.444, 3.291, 22.356], [0.937, 4.717, 14.801], [7.786, 8.542, 21.257], [1.1, 8.54, 22.779], [5.73, 6.826, 17.976], [7.961, 3.408, 17.128], [9.959, 4.001, 12.575], [4.198, 10.19, 14.463], [9.166, 0.896, 14.386], [9.084, 5.637, 14.459], [4.185, 7.536, 13.853], [4.385, 4.156, 15.409], [1.89, 8.212, 15.33], [6.598, 1.507, 17.058], [2.976, 5.046, 19.146]]}, "structure_after_r2SCAN": {"cell_angstrom": [10.5, 10.5, 28.0], "elements": "Si O Si O O O O O O Si O O Si O O O Si O O O Si O O O Si O O O O O Si O Si Si Si Si Si Si O O O O O Si Si O O O Si O O Si O Si Si O O Si O Si O O O O Si O O O O O Si O O Hf O O O O O O O O Hf Hf O Hf O O Hf O O O O O O O O O Hf Hf Hf Hf Hf Hf Hf O Hf O O O O O Hf Hf Hf Hf O O O Hf O O O Hf O O O Hf O O O O O Hf Hf O O O O Hf O Hf O O O O O Dy O La Dy O La O", "tags": "0010100110000100011111110000010100001110001101101101011001100100011011102112212211121121212121122212121112211112112122112222112222121221121212211111111111", "positions_angstrom": [[4.132, 8.754, 5.919], [2.688, 8.373, 5.217], [0.685, 0.181, 11.67], [7.721, 10.191, 6.28], [6.798, 0.548, 14.638], [3.812, 10.216, 6.527], [1.936, 1.716, 6.037], [3.859, 2.622, 10.259], [2.041, 8.687, 11.196], [5.612, 3.394, 6.631], [0.353, 2.418, 8.127], [10.269, 0.332, 6.633], [8.254, 7.881, 8.454], [9.366, 2.922, 10.278], [8.756, 3.938, 7.889], [3.432, 5.638, 8.337], [9.342, 2.672, 8.721], [3.944, 10.421, 10.322], [1.875, 6.792, 13.118], [6.436, 2.449, 10.424], [3.632, 8.883, 10.715], [5.279, 4.794, 10.586], [8.055, 1.936, 12.382], [1.789, 6.323, 10.278], [0.407, 1.832, 6.589], [3.043, 1.366, 8.307], [9.001, 9.326, 8.437], [4.945, 4.82, 6.208], [0.233, 7.231, 5.538], [1.63, 0.947, 10.576], [9.237, 6.753, 5.977], [3.683, 7.948, 9.413], [8.638, 3.799, 6.262], [2.546, 6.866, 8.962], [3.883, 5.871, 6.782], [1.753, 7.31, 6.064], [1.408, 7.201, 11.627], [6.499, 2.258, 12.011], [8.386, 8.362, 12.794], [9.83, 2.774, 5.762], [2.514, 5.866, 5.887], [5.71, 3.415, 8.235], [6.167, 3.652, 12.763], [10.007, 4.255, 14.153], [7.04, 8.724, 6.061], [4.27, 5.325, 13.129], [9.933, 9.764, 11.126], [8.46, 1.379, 8.243], [5.245, 3.367, 9.786], [10.406, 1.497, 12.347], [4.424, 7.41, 6.807], [9.144, 8.312, 11.358], [5.634, 8.903, 5.257], [5.547, 5.056, 12.179], [9.436, 2.685, 11.841], [9.16, 6.843, 7.6], [8.917, 5.226, 5.549], [3.095, 1.22, 9.895], [8.233, 7.728, 10.092], [3.354, 1.25, 6.738], [6.888, 8.104, 7.583], [10.308, 7.221, 11.563], [7.098, 3.296, 5.966], [4.581, 2.198, 6.227], [8.854, 0.055, 7.393], [1.311, 10.175, 13.059], [4.864, 2.156, 14.926], [1.863, 7.658, 7.684], [6.616, 6.233, 12.482], [4.592, 8.379, 11.869], [5.294, 0.829, 14.09], [8.114, 7.74, 5.314], [9.138, 1.747, 22.39], [3.812, 3.418, 18.326], [5.479, 1.125, 12.498], [6.329, 1.745, 22.44], [9.139, 5.25, 22.387], [7.889, 8.72, 18.731], [1.399, 3.496, 20.628], [3.894, 8.746, 22.391], [2.486, 1.834, 18.782], [8.292, 5.326, 18.745], [1.312, 6.385, 15.283], [10.433, 10.494, 22.016], [4.984, 1.76, 18.417], [1.296, 2.125, 16.904], [3.889, 1.752, 22.386], [6.47, 8.17, 14.928], [7.766, 1.747, 20.917], [6.419, 5.471, 15.107], [3.93, 6.995, 20.431], [9.3, 2.915, 14.722], [9.145, 8.748, 22.39], [8.29, 10.276, 16.564], [3.028, 8.682, 18.657], [3.886, 5.25, 22.391], [6.328, 5.245, 22.441], [3.924, 3.503, 20.431], [7.69, 6.838, 14.012], [5.183, 6.996, 22.017], [6.866, 8.72, 16.826], [2.518, 5.248, 20.915], [9.228, 3.353, 18.336], [6.947, 5.396, 17.014], [3.671, 6.917, 18.006], [6.649, 3.497, 20.627], [10.436, 6.996, 22.012], [5.367, 9.928, 17.245], [7.957, 1.677, 18.799], [10.395, 1.508, 18.209], [2.708, 0.461, 16.661], [9.175, 3.495, 20.433], [9.525, 7.169, 18.241], [2.126, 10.216, 14.866], [7.766, 5.247, 20.916], [3.79, 10.597, 18.268], [9.178, 10.495, 20.433], [1.08, 5.247, 22.438], [5.302, 4.236, 17.249], [9.275, 10.395, 18.356], [1.079, 1.746, 22.444], [6.335, 8.748, 22.442], [6.652, 10.496, 20.624], [5.178, 3.497, 22.014], [3.226, 6.188, 16.031], [8.206, 7.074, 16.648], [6.654, 6.998, 20.63], [5.186, 10.495, 22.015], [1.402, 10.497, 20.628], [3.929, 10.493, 20.434], [10.488, 8.882, 18.36], [9.179, 6.998, 20.43], [2.919, 3.296, 16.551], [2.521, 8.748, 20.917], [2.515, 1.747, 20.917], [0.444, 6.565, 17.02], [0.323, 3.813, 17.377], [1.405, 6.998, 20.622], [0.522, 0.897, 15.429], [10.429, 3.495, 22.017], [1.052, 4.464, 14.618], [7.771, 8.747, 20.918], [1.086, 8.745, 22.44], [5.614, 7.044, 17.602], [7.918, 3.633, 16.87], [9.813, 4.079, 12.519], [4.117, 10.207, 14.261], [9.056, 0.852, 14.346], [9.395, 5.762, 14.457], [4.265, 7.671, 13.875], [4.358, 4.261, 15.1], [1.986, 8.357, 15.232], [6.551, 1.745, 16.795], [2.941, 5.264, 18.797]]}, "notes_on_the_results": {"known_limit": "Where our DFT code holds a lanthanide's 4f shell in the core, it uses pslibrary's PAW files with an added f projector. That projector was set by agreement with VASP, so a repeat in VASP isn't wholly independent. "}, "run_times": ["melt and quench of 2 cells with the learned potential PET-MAD, 64 runs (154 atoms): 1,974 to 5,751 s each on 4 vCPUs (AMD EPYC, Intel Xeon).", "r²SCAN relaxation in our DFT code, 128 runs (154 atoms): 101 to 719 s each on 16 vCPUs (AMD EPYC, Intel Xeon).", "HSE06 single point in our DFT code, 4 runs (154 atoms): 476 to 935 s each on 16 vCPUs (AMD EPYC, Intel Xeon)."]}